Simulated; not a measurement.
{"formula": "C14H9CuNO5", "space_group": "P2_1", "property": "electric field gradients and quadrupole couplings", "method": {"name": "r²SCAN+rVV10", "program": "dft", "known_error": "In our tests on 74 crystals, none a known magnet or with a U, 83 quadrupole couplings lay typically 10% from the measured ones, but small ones can be far off, and in four salts with nearly degenerate d orbitals Fe's Mössbauer splittings were mostly 1.6 to 3 times too large."}, "notes": ["The gradients are for atoms at rest. Vzz is the tensor's principal value of largest size. A coupling is the size of eQVzz/h, for the isotope's tabulated quadrupole moment Q (Stone, IAEA, INDC(NDS)-0833, 2021). A site's number counts its element's sites in the structure's order.", "The gradients are those of the magnetic state, whose order, uneven filling of the orbitals or slight distortion can give a site a gradient or an asymmetry that the structure's symmetry forbids. Where it makes a site's atoms differ, the largest is given. An NQR line leaves out the hyperfine field of that order, which would split it.", "Our tests had no ²H, and no ¹⁴N in a molecule. Where water or a CH₃, NH₃ or NH₄ group turns, a measured coupling is an average, and can be far smaller.", "The remaining notes are on the crystal's structure and ground state.", "r²SCAN binds monovalent Cu in oxides too weakly against divalent Cu and the metal, by about 0.1 eV for each Cu atom in our test against measurement. So it makes Cu₂O unstable against CuO and Cu, though the real one is stable.", "Without a U, the gap in r²SCAN+rVV10 of a compound with moments on an open d shell can be several times too narrow.", "r²SCAN+rVV10 can choose the wrong magnetic order, or give one to a crystal that really has none."], "caution": "Some of these results are doubtful; see the notes after them.", "values": {"sites": {"N": {"Vzz_1e21_V_per_m2": -4.62, "asymmetry": 0.12, "isotope": "14N", "quadrupole_coupling_size_MHz": 2.28, "highest_NQR_line_MHz": 1.78}, "H1": {"Vzz_1e21_V_per_m2": 2.62, "asymmetry": 0.07, "isotope": "2H", "quadrupole_coupling_size_MHz": 0.181, "highest_NQR_line_MHz": 0.139}, "H2": {"Vzz_1e21_V_per_m2": 2.83, "asymmetry": 0.02, "isotope": "2H", "quadrupole_coupling_size_MHz": 0.195, "highest_NQR_line_MHz": 0.147}, "H3": {"Vzz_1e21_V_per_m2": 2.85, "asymmetry": 0.07, "isotope": "2H", "quadrupole_coupling_size_MHz": 0.197, "highest_NQR_line_MHz": 0.151}, "H4": {"Vzz_1e21_V_per_m2": 2.71, "asymmetry": 0.09, "isotope": "2H", "quadrupole_coupling_size_MHz": 0.187, "highest_NQR_line_MHz": 0.145}, "H5": {"Vzz_1e21_V_per_m2": 2.84, "asymmetry": 0.09, "isotope": "2H", "quadrupole_coupling_size_MHz": 0.196, "highest_NQR_line_MHz": 0.151}, "H6": {"Vzz_1e21_V_per_m2": 2.93, "asymmetry": 0.03, "isotope": "2H", "quadrupole_coupling_size_MHz": 0.202, "highest_NQR_line_MHz": 0.153}, "H7": {"Vzz_1e21_V_per_m2": 2.69, "asymmetry": 0.09, "isotope": "2H", "quadrupole_coupling_size_MHz": 0.186, "highest_NQR_line_MHz": 0.143}, "H8": {"Vzz_1e21_V_per_m2": 2.85, "asymmetry": 0.07, "isotope": "2H", "quadrupole_coupling_size_MHz": 0.197, "highest_NQR_line_MHz": 0.151}, "H9": {"Vzz_1e21_V_per_m2": 2.81, "asymmetry": 0.03, "isotope": "2H", "quadrupole_coupling_size_MHz": 0.194, "highest_NQR_line_MHz": 0.147}, "Cu": {"Vzz_1e21_V_per_m2": -9.04, "asymmetry": 0.09, "Vzz_axis": "at 80° to its shortest bond (to O)", "isotope": "63Cu", "quadrupole_coupling_size_MHz": 48.1, "highest_NQR_line_MHz": 24.1}, "C1": {"Vzz_1e21_V_per_m2": -3.62, "asymmetry": 0.62}, "C2": {"Vzz_1e21_V_per_m2": 2.21, "asymmetry": 0.26}, "C3": {"Vzz_1e21_V_per_m2": 4.32, "asymmetry": 0.07}, "C4": {"Vzz_1e21_V_per_m2": 3.75, "asymmetry": 0.4}, "C5": {"Vzz_1e21_V_per_m2": 2.64, "asymmetry": 0.2}, "C6": {"Vzz_1e21_V_per_m2": 2.67, "asymmetry": 0.57}, "C7": {"Vzz_1e21_V_per_m2": -1.18, "asymmetry": 0.92}, "C8": {"Vzz_1e21_V_per_m2": 3.34, "asymmetry": 0.02}, "C9": {"Vzz_1e21_V_per_m2": -2.55, "asymmetry": 0.79}, "C10": {"Vzz_1e21_V_per_m2": 2.88, "asymmetry": 0.12}, "C11": {"Vzz_1e21_V_per_m2": 2.6, "asymmetry": 0.38}, "C12": {"Vzz_1e21_V_per_m2": 3.33, "asymmetry": 0.35}, "C13": {"Vzz_1e21_V_per_m2": 3.44, "asymmetry": 0.05}, "C14": {"Vzz_1e21_V_per_m2": 3.43, "asymmetry": 0.47}, "O1": {"Vzz_1e21_V_per_m2": 9.94, "asymmetry": 0.77, "isotope": "17O", "quadrupole_coupling_size_MHz": 6.15, "highest_NQR_line_MHz": 1.69}, "O2": {"Vzz_1e21_V_per_m2": 10.9, "asymmetry": 0.66, "isotope": "17O", "quadrupole_coupling_size_MHz": 6.73, "highest_NQR_line_MHz": 1.88}, "O3": {"Vzz_1e21_V_per_m2": 11.4, "asymmetry": 0.81, "isotope": "17O", "quadrupole_coupling_size_MHz": 7.07, "highest_NQR_line_MHz": 1.93}, "O4": {"Vzz_1e21_V_per_m2": 10.3, "asymmetry": 0.91, "isotope": "17O", "quadrupole_coupling_size_MHz": 6.35, "highest_NQR_line_MHz": 1.7}, "O5": {"Vzz_1e21_V_per_m2": -14.7, "asymmetry": 0.19, "isotope": "17O", "quadrupole_coupling_size_MHz": 9.1, "highest_NQR_line_MHz": 2.71}}}, "structure": {"cell": {"a": 8.053, "b": 5.285, "c": 13.422, "beta": 98.33}, "sites": [["N", "2a", 0.0916, 0.0047, 0.2306], ["H", "2a", -0.0179, 0.7266, 0.3062], ["H", "2a", 0.0454, 0.5309, 0.0346], ["H", "2a", 0.0561, 0.2339, 0.4104], ["H", "2a", 0.1425, 0.5993, 0.7348], ["H", "2a", 0.1772, 0.9656, 0.8537], ["H", "2a", 0.1735, 0.3325, 0.5845], ["H", "2a", 0.1836, 0.6502, 0.2764], ["H", "2a", 0.3402, 0.5432, 0.4305], ["H", "2a", 0.4446, 0.6349, 0.6103], ["Cu", "2a", 0.4519, 0.4124, 0.8669], ["C", "2a", 0.047, 0.6523, 0.7801], ["C", "2a", 0.0657, 0.8495, 0.847], ["C", "2a", 0.0578, 0.3844, 0.0916], ["C", "2a", 0.1089, 0.7982, 0.3046], ["C", "2a", 0.1419, 0.1005, 0.4526], ["C", "2a", 0.188, 0.8775, 0.4085], ["C", "2a", 0.1965, 0.2281, 0.098], ["C", "2a", 0.2055, 0.1556, 0.5517], ["C", "2a", 0.2213, 0.0372, 0.1736], ["C", "2a", 0.3009, 0.7142, 0.4651], ["C", "2a", 0.312, 0.987, 0.6099], ["C", "2a", 0.3092, 0.2459, 0.0205], ["C", "2a", 0.3605, 0.7655, 0.5654], ["C", "2a", 0.3749, 0.0434, 0.7187], ["O", "2a", 0.263, 0.388, 0.9455], ["O", "2a", 0.3302, 0.2624, 0.7487], ["O", "2a", 0.3447, 0.8911, 0.1932], ["O", "2a", 0.4411, 0.1152, 0.0247], ["O", "2a", 0.4587, 0.8853, 0.772]], "relaxed_in": "r²SCAN+rVV10", "starting_structure": "a measured one from the Crystallography Open Database"}, "ground_state": {"method": "r²SCAN+rVV10", "program": "dft", "energy_above_hull_meV_per_atom": 222, "magnetic_order": "ferromagnetic", "kind_of_order_is_decided_in_this_method": false}, "notes_on_the_results": {"notes": ["Among the atoms of Cu, Vzz lies along 2 different directions.", "By Löwdin's projections, Cu's d orbitals hold 9.27 electrons, and dxy + dx²−y² − (dxz + dyz)/2 − dz² is −0.61, with z along the axis of Vzz. These counts move charge from anions to cations, so they compare only between sites with like neighbours, and to about 0.03 electron. A positive imbalance makes Vzz more positive, but uneven p orbitals, which aren't counted, often outweigh it.", "Where the asymmetry is near 1, Vzz's sign and axis say little.", "The remaining notes are on the crystal's structure and ground state.", "The magnetic order is undecided, since the lowest states are too close to rank with confidence."]}, "run_times": {"this_property": ["r²SCAN+rVV10 single point with electric field gradients (60 atoms, 72 k-points, spin-polarised): 2.2 min on 16 vCPUs (AMD EPYC).", "r²SCAN+rVV10 single point (60 atoms, 72 k-points, spin-polarised): 3.3 min on 16 vCPUs (AMD EPYC).", "Together these used 88 vCPU-minutes."]}}